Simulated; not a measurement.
{"formula": "Mg3Pd4Sn2", "space_group": "P-3m1", "property": "Bader charges", "method": {"name": "r²SCAN, with Bader's analysis of the density", "program": "our DFT code", "known_error": "In our tests on over 100 crystals, our DFT code's and VASP's mean charges of an element differed by 0.01 e in the median, and by about 0.3 e at most, in perchlorates, where our DFT code's match a calculation with all the electrons."}, "notes": ["Sites are numbered by element in the order of the structure's list, and are given only where an element's atoms differ by 0.05 e or more.", "A Bader charge is not an oxidation state: in a salt it's usually smaller, and in an alloy it also counts how the atoms share the space.", "Our own script averages the atoms' charges, and gives any maximum of the density on a bond between two like atoms of a non-metal or metalloid to those atoms.", "Electrons between the atoms, as in an electride, count as an atom's unless the density has a maximum there.", "The values leave out spin–orbit coupling."], "structure": {"cell": {"a": 4.531, "c": 8.652}, "sites": [["Mg", "1a", 0, 0, 0], ["Mg", "2d", "1/3", "2/3", 0.4241], ["Pd", "2c", 0, 0, 0.3349], ["Pd", "2d", "1/3", "2/3", 0.1059], ["Sn", "2d", "1/3", "2/3", 0.7851]], "relaxed_in": "r²SCAN", "starting_structure": "a calculated one from the Alexandria database"}, "values": {"mean_charges_e": {"Mg": 1.58, "Pd": -1.2, "Sn": 0.04}, "charges_of_unlike_sites_e": {"Mg1": 1.62, "Mg2": 1.56, "Pd1": -1.41, "Pd2": -1.0}, "mean_basin_volumes_Å3": {"Mg": 6.0, "Pd": 23.3, "Sn": 21.4}}, "ground_state": {"method": "r²SCAN", "program": "our DFT code", "energy_above_hull_meV_per_atom": 48, "magnetic_order": "none"}, "run_times": {"this_property": ["Our DFT code, r²SCAN single point with Bader charges (9 atoms, 726 k-points): 23 s on 4 vCPUs (AMD EPYC)."]}}